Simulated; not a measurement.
{"formula": "LaZrS3", "space_group": "Pnma", "property": "electric field gradients and quadrupole couplings", "method": {"name": "r²SCAN", "program": "dft", "known_error": "In our tests on 74 crystals, none a known magnet or with a U, 83 quadrupole couplings lay typically 10% from the measured ones, but small ones can be far off, and in four salts with nearly degenerate d orbitals Fe's Mössbauer splittings were mostly 1.6 to 3 times too large."}, "notes": ["The gradients are for atoms at rest. Vzz is the tensor's principal value of largest size. A coupling is the size of eQVzz/h, for the isotope's tabulated quadrupole moment Q (Stone, IAEA, INDC(NDS)-0833, 2021). A site's number counts its element's sites in the structure's order.", "The gradients are those of the magnetic state, whose order, uneven filling of the orbitals or slight distortion can give a site a gradient or an asymmetry that the structure's symmetry forbids. Where it makes a site's atoms differ, the largest is given. An NQR line leaves out the hyperfine field of that order, which would split it."], "caution": "Some of these results are doubtful; see the notes after them.", "structure": {"cell": {"a": 8.286, "b": 3.864, "c": 13.597}, "sites": [["La", "4c", 0.0769, 0.25, 0.173], ["Zr", "4c", 0.343, 0.25, 0.9484], ["S", "4c", 0.196, 0.25, 0.7837], ["S", "4c", 0.3416, 0.25, 0.5139], ["S", "4c", 0.475, 0.25, 0.1164]], "relaxed_in": "r²SCAN", "starting_structure": "a calculated one from the Alexandria database"}, "values": {"sites": {"La": {"Vzz_1e21_V_per_m2": -4.76, "asymmetry": 0.5, "Vzz_axis": "towards a neighbouring S", "isotope": "139La", "quadrupole_coupling_size_MHz": 23.7, "highest_NQR_line_MHz": 4.95}, "Zr": {"Vzz_1e21_V_per_m2": -4.95, "asymmetry": 0.16, "isotope": "91Zr", "quadrupole_coupling_size_MHz": 21.0, "highest_NQR_line_MHz": 6.28}, "S1": {"Vzz_1e21_V_per_m2": 3.14, "asymmetry": 0.9, "isotope": "33S", "quadrupole_coupling_size_MHz": 5.27, "highest_NQR_line_MHz": 2.96}, "S2": {"Vzz_1e21_V_per_m2": -2.87, "asymmetry": 0.01, "isotope": "33S", "quadrupole_coupling_size_MHz": 4.81, "highest_NQR_line_MHz": 2.4}, "S3": {"Vzz_1e21_V_per_m2": 0.32, "asymmetry": 0.34, "isotope": "33S", "quadrupole_coupling_size_MHz": 0.53, "highest_NQR_line_MHz": 0.27}}}, "ground_state": {"method": "r²SCAN", "program": "dft", "energy_above_hull_meV_per_atom": 53, "magnetic_order": "antiferromagnetic"}, "notes_on_the_results": {"notes": ["At Zr, S1, S2 and S3, a coarser mesh of k-points may change the gradient by up to a quarter, or by 0.04 × 10²¹ V/m² where it is small.", "Where the asymmetry is near 1, Vzz's sign and axis say little.", "The remaining notes are on the crystal's structure and ground state.", "DFT often gives a metal weak moments that the real one lacks, so this one's may not be real."]}, "run_times": {"this_property": ["r²SCAN single point with electric field gradients, 2 runs (20 atoms, spin-polarised): 92 s (210 k-points) and 3.5 min (468 k-points) on 16 vCPUs (Intel Xeon)."]}}